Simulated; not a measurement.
{"formula": "Co3Al2Si3O12", "space_group": "Ia-3d", "property": "relaxed structure and ground state", "method": {"name": "B3LYP", "program": "dft", "in_general": "The crystal is relaxed with density functional theory in a plane-wave PAW code, using B3LYP, a hybrid functional that was fitted to molecules, with a fifth of exact exchange, with spin. DFT starts from a learned potential's guess (PET-MAD or PET-OMat) where that lies near the starting structure, and from the starting structure too where the guess goes far. A few collinear magnetic orders are tried wherever a moment survives, and the relaxation keeps the starting symmetry unless such an order lowers it. All this is at 0 K, for perfectly ordered crystals, without zero-point energy, spin–orbit coupling, a Hubbard U or long-range dispersion forces. Here r²SCAN relaxes each crystal first and searches its magnetic orders. B3LYP then relaxes it again on a coarser k-mesh, and its energy is corrected to the usual mesh by the change that r²SCAN shows between the two. In HSE06, where we tested it, that leaves an error of about 2 meV per atom in an insulator, and up to 20 in a metal. Where both functionals give a crystal no moments and a gap of over 0.15 eV, and r²SCAN shows that the coarser mesh displaces its structure, that is corrected in the same way.", "caveats": ["The hcp Co that was compared keeps the crystal's symmetry. In our tests in HSE06, a state of its d orbitals with lower symmetry lay up to 0.11 eV per atom below that, though still above fcc Co."]}, "notes": ["The hcp Co that was compared keeps the crystal's symmetry. In our tests in HSE06, a state of its d orbitals with lower symmetry lay up to 0.11 eV per atom below that, though still above fcc Co."], "values": {"volume_Å3_per_atom": 9.61, "density_g_per_cm3": 4.38, "formation_energy_eV_per_atom": -2.62, "band_gap_eV": 4.8, "least_direct_gap_eV": 4.8, "magnetic_order": "antiferromagnetic", "net_spin_moment_μB_per_formula_unit": 0.0, "largest_atomic_spin_moment_μB": 2.67}, "structure": {"cell": {"a": 11.542}, "sites": [["Co", "24c", 0.125, 0, 0.25], ["Al", "16a", 0, 0, 0], ["Si", "24d", 0.375, 0, 0.25], ["O", "96h", 0.0339, 0.0497, 0.6531]], "relaxed_in": "B3LYP", "starting_structure": "a measured one from the Crystallography Open Database", "before_relaxation": {"space_group": "Ia-3d", "cell": {"a": 11.46}, "sites": [["Co", "24c", 0.125, 0, 0.25], ["Al", "16a", 0, 0, 0], ["Si", "24d", 0.375, 0, 0.25], ["O", "96h", 0.0336, 0.0512, 0.6529]]}}, "measured": ["Measured at an unlisted temperature: a = 11.460 Å (Ross et al., American Mineralogist 81, 61, 1996; COD 9001715). The relaxed volume is 2.2% larger. In the measured cell, the relaxed fractional coordinates put every atom within 0.02 Å of its measured place."], "notes_on_the_results": {"notes": ["Relaxed Co₃Al₂Si₃O₁₂: space group Ia-3d, 80 atoms in the primitive cell, 9.61 Å³ per atom, 4.38 g/cm³", "Neighbours: Co has 8 O (4 at 2.22 and 4 at 2.37 Å). Al has 6 O at 1.90 Å [AlO₆ octahedron]. Si has 4 O at 1.64 Å [SiO₄ tetrahedron, angles 100 to 114°]. O has 1 Si at 1.64 Å, 1 Al at 1.90 Å (Si–O–Al 131°) and 2 Co at 2.22 and 2.37 Å. The shortest Co–Si distance is 2.89 Å, Co–Al 3.23 Å, Al–Si 3.23 Å, Co–Co 3.53 Å and Si–Si 3.53 Å.", "Formation energy: −2.620 eV per atom, from ferromagnetic fcc Co (space group Fm-3m; B3LYP puts this form 191 meV per atom lower than hcp Co), fcc Al (space group Fm-3m), Si (space group Fd-3m) and O₂ molecules.", "Magnetism: antiferromagnetic, with no net moment. Spins are parallel out to 3.53 Å, and opposed in all of the Co–Co pairs at 5.40 Å and in all at 5.77 Å. The moments within atomic spheres, whose radii are about 0.4 of each atom's shortest bond and so grow with it, are Co ±2.67, O ±0.05 μB. r²SCAN searched the magnetic orders from 21 collinear starts, and its best with opposed spins was then relaxed in B3LYP, as were parallel spins. In B3LYP it lies 1.3 meV per Co below them. In r²SCAN itself, the best order with opposed spins lies 2.4 meV per Co below parallel spins.", "r²SCAN had relaxed the crystal to 9.35 Å³ per atom.", "Band gap (B3LYP): 4.80 eV, direct, at H. The conduction bands are as low at N, to within 0.01 eV. On this structure r²SCAN's gap is 2.28 eV, and direct."]}, "run_times": {"this_calculation": ["The learned potential PET-OMat, first guess at the structure, which DFT may not use (80 atoms): 12 s on 4 vCPUs (Intel Xeon).", "r²SCAN single point, 24 runs (80 atoms, spin-polarised): from 8 s (2×2×2 k-mesh, light settings) to 92 s (4×4×4 k-mesh) on 16 vCPUs, summing to 9.2 min.", "r²SCAN single point, 5 runs (80 atoms, 2×2×2 k-mesh): from 14 s (light settings) to 34 s (spin-polarised) on 4 vCPUs, summing to 2.0 min.", "r²SCAN relaxation (80 atoms, 3×3×3 k-mesh, spin-polarised, 6 steps): 28 s on 16 vCPUs (AMD EPYC).", "B3LYP single point, 2 runs (80 atoms, 2×2×2 k-mesh, spin-polarised): 54 to 57 s each on 32 vCPUs (AMD EPYC).", "B3LYP single point (80 atoms, 2×2×2 k-mesh, spin-polarised): 97 s on 16 vCPUs (AMD EPYC).", "PBEsol+U single point, 4 runs (80 atoms, 2×2×2 k-mesh, spin-polarised): 24 to 35 s each on 4 vCPUs, summing to 2.1 min.", "PBEsol+U search for the lowest filling of the orbitals, 2 runs (80 atoms, 2×2×2 k-mesh, spin-polarised, light settings): 92 s to 2.1 min each on 16 vCPUs (Intel Xeon).", "B3LYP single point, 2 runs (80 atoms, 2×2×2 k-mesh, spin-polarised): 4.7 to 5.3 min each on 32 vCPUs (AMD EPYC).", "B3LYP relaxation, 2 runs (80 atoms, 2×2×2 k-mesh, spin-polarised, 6 steps): 2.2 to 3.6 min each on 32 vCPUs.", "r²SCAN single point with band energies, 3 runs (80 atoms, 4×4×4 k-mesh, spin-polarised): from 1.9 min (bands at 11 k-points) to 2.2 min (bands at 22 k-points) on 16 vCPUs (Intel Xeon), summing to 6.1 min.", "Together these used 15 vCPU-hours."]}}